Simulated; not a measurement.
{"formula": "Mg2Fe7O12", "space_group": "C2/c", "property": "relaxed structure and formation energy", "method": {"name": "r²SCAN+U (U = 2.5 eV on Fe)", "program": "dft", "known_error": "On oxides and halides with a U in our tests, it missed measured formation enthalpies by 0.03 eV per atom and volumes by 1% on average. Its competing phases and elements may have used any of our builds. Put on one zero, their energies agreed within 0.13 meV per atom in nine of ten, but about one magnetic run in fifty ended in another state."}, "notes": ["A learned potential took the relaxation's first steps, and DFT finished it. No distortion of lower symmetry was looked for, except any that an order of spins or orbitals brings, so the crystal may be unstable against one.", "The hull is built from a list of measured and predicted phases of these elements, in the same method. Most of those were relaxed by a learned potential and then loosely by DFT, which in a few left the potential's cell as it was.", "The energies of the metals with a U, and of O₂, F₂ and Cl₂, each have a shift that is fitted to measured formation enthalpies.", "A label such as Fe1 counts that element's sites, in the structure's order.", "The formation energy is relative to hcp Mg, Fe's fitted energy and O₂'s fitted energy.", "In our tests on oxides, the gap in r²SCAN with a U missed measured ones by 0.5 eV on average, and was about as often too wide as too narrow.", "r²SCAN+U can choose the wrong magnetic order, or give one to a crystal that really has none."], "caution": "Some of these results are doubtful; see the notes after them.", "structure": {"cell": {"a": 8.418, "b": 8.381, "c": 13.321, "beta": 108.99}, "sites": [["Mg", "8f", 0.0819, 0.2487, 0.1672], ["Fe", "4a", 0, 0, 0], ["Fe", "4c", 0.25, 0.25, 0], ["Fe", "4e", 0, 0.8727, 0.25], ["Fe", "8f", 0.1713, 0.4963, 0.3344], ["Fe", "8f", 0.1629, 0.3738, 0.5851], ["O", "8f", 0.0116, 0.243, 0.0024], ["O", "8f", 0.0771, 0.4971, 0.1733], ["O", "8f", 0.0936, 0.0028, 0.1685], ["O", "8f", 0.1622, 0.26, 0.332], ["O", "8f", 0.1744, 0.259, 0.8401], ["O", "8f", 0.2569, 0.0075, 0.0033]], "relaxed_in": "r²SCAN+U (U = 2.5 eV on Fe)", "before_relaxation": {"source": "a calculated one from the Materials Project", "space_group": "C2/c", "cell": {"a": 8.561, "b": 8.527, "c": 13.508, "beta": 108.28}, "sites": [["Mg", "8f", 0.0835, 0.2497, 0.1662], ["Fe", "4a", 0, 0, 0], ["Fe", "4c", 0.25, 0.25, 0], ["Fe", "4e", 0, 0.8716, 0.25], ["Fe", "8f", 0.1664, 0.4985, 0.3332], ["Fe", "8f", 0.1682, 0.3696, 0.5847], ["O", "8f", 0.0014, 0.2392, 0.003], ["O", "8f", 0.0775, 0.4964, 0.1718], ["O", "8f", 0.0887, 0.004, 0.161], ["O", "8f", 0.1589, 0.2606, 0.3293], ["O", "8f", 0.1729, 0.2604, 0.8337], ["O", "8f", 0.2455, 0.0003, 0.0053]]}}, "values": {"formation_energy_eV_per_atom": -1.961, "energy_above_hull_meV_per_atom": 0, "band_gap_eV": 1.0, "gap_is_direct": false, "least_direct_gap_eV": 1.05, "density_g_per_cm3": 4.72, "volume_Å3_per_atom": 10.58, "magnetic_order": "ferrimagnetic", "kind_of_order_is_decided_in_this_method": true, "net_moment_μB_per_formula_unit": 4.0, "dimensions_of_bonding": 3, "is_polar": false, "nearest_neighbours_Å": {"Fe–O": 1.88, "Mg–O": 2.06}, "neighbours": {"Mg": "6 O (2 at 2.06, 3 at 2.08 and 1 at 2.09 Å) [MgO₆ octahedron, angles 84 to 95°]", "Fe1": "6 O (2 at 2.04, 2 at 2.12 and 2 at 2.15 Å) [FeO₆ octahedron, angles 86 to 94°]", "Fe2 and Fe4": "6 O at 1.98 to 2.06 Å [FeO₆ octahedron, angles 85 to 94°]", "Fe3 and Fe5": "4 O at 1.88 to 1.91 Å [FeO₄ tetrahedron]", "O1, O2, O3 and O5": "3 Fe at 1.88 to 2.12 Å and 1 Mg at 2.06 to 2.09 Å", "O4": "2 Fe at 1.89 and 1.98 Å and 2 Mg at 2.06 and 2.08 Å", "O6": "4 Fe at 1.90 to 2.15 Å"}, "shortest_distances_of_other_pairs_Å": {"Fe–Fe": 2.92, "Mg–Fe": 2.96, "Mg–Mg": 2.96}, "lowest_mixture_of_other_formulas": [{"formula": "MgFe2O4", "space_group": "P4_122", "share_of_atoms": 0.667, "formation_energy_eV_per_atom": -2.111, "structure_is_from": "the Materials Project"}, {"formula": "Fe3O4", "space_group": "Imma", "share_of_atoms": 0.333, "formation_energy_eV_per_atom": -1.65, "structure_is_from": "the Materials Project"}], "energy_above_that_mixture_meV_per_atom": -3}, "notes_on_the_results": {"notes": ["Through its 6 O, Mg shares edges with 1 Mg and 5 Fe, and corners with 6 Fe. Through their 6 O, Fe1 and Fe2 each share edges with 2 Mg and 4 Fe, and corners with 6 Fe (Fe–O–Fe 121 to 126°). Through their 4 O, Fe3 and Fe5 each share corners with 4 Mg and 8 Fe (Fe–O–Fe 121 to 127°). Through its 6 O, Fe4 shares edges with 3 Mg and 3 Fe, and corners with 6 Fe (Fe–O–Fe 124 to 127°).", "No other structure of this formula was found to lie lower.", "Occupations of the d shells' natural orbitals, out of 1 for each spin, with U = 2.5 eV on Fe: Fe1, majority 1.00 × 2, 0.99, 0.98 × 2 and minority 0.91, 0.16, 0.11, 0.05, 0.04; Fe2, majority 1.00 × 3, 0.99 × 2 and minority 0.28, 0.27, 0.10, 0.09, 0.08; Fe3, majority 1.00, 0.99 × 4 and minority 0.22, 0.20 × 2, 0.14, 0.12; Fe4, majority 1.00 × 3, 0.99 × 2 and minority 0.28, 0.26, 0.12, 0.09 × 2. Other sites are left out.", "The electrons with a U may settle in several states, and this is the lowest that a search found in this cell.", "The band gap is indirect, from the zone-boundary point k = (0, 1, 0) to Γ. Both edges of the gap belong to the minority spin. The least direct gap within one spin lies at Γ. Here k is in the reciprocal axes of the conventional cell."]}, "run_times": {"relaxation_and_ground_state": ["The learned potential PET-OMat, first guess at the structure, which DFT may not use (42 atoms): 7 s on 4 vCPUs (Intel Xeon).", "r²SCAN+U single point, 96 runs (spin-polarised): from 5 s (42 atoms, 18 k-points, light settings) to 3.0 min (42 atoms, 144 k-points) on 16 vCPUs, summing to 62 min.", "r²SCAN+U single point (42 atoms, 24 k-points, light settings): 26 s on 4 vCPUs (Intel Xeon).", "r²SCAN+U search for the lowest filling of the orbitals (42 atoms, 9 k-points, spin-polarised, light settings): 8.6 min on 16 vCPUs (Intel Xeon).", "r²SCAN+U search for the lowest filling of the orbitals (42 atoms, 9 k-points, spin-polarised, light settings): 2.0 min on 4 vCPUs (Intel Xeon).", "r²SCAN+U relaxation, 2 runs (42 atoms, 48 k-points, spin-polarised): 45 s (7 steps) and 1.8 min (8 steps) on 16 vCPUs.", "r²SCAN+U single point with band energies, 2 runs (42 atoms, 120 k-points, spin-polarised): 33 s (bands at 19 k-points) and 46 s (bands at 79 k-points) on 16 vCPUs (AMD EPYC).", "Together these used 20 vCPU-hours."]}}